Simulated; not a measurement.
{"material": "ErPt₃ on GaN(0001)", "family": "contacts to nitride semiconductors", "design": {"semiconductor": "GaN", "face": "(0001)", "contact": "ErPt3"}, "name": "ErPt₃ on GaN(0001)", "semiconductor": "GaN", "semiconductor_face": "(0001)", "contact": "ErPt3", "contact_structure": "relaxed from COD 1524324", "contact_space_group": "Pm-3m", "spin": "none, so any magnetic order is left out", "terminating_element": null, "segregated_element": null, "method": "Periodic cells of alternating semiconductor and contact, each with two interfaces and its own orientation of the contact, which takes the strain. The learned potential PET-MAD chose each cell's endings and arrangement. Our DFT code then relaxed all but the semiconductor's middle in r²SCAN (PAW, 480 eV). A barrier joins r²SCAN's Fermi level to the bulk's HSE06 band edges through the electrostatic potential in that middle, with spin–orbit coupling in the valence edge. It is the named face's, and the interface energy is the mean of that face's and the opposite one's. The interface energy is against the bulk semiconductor and the strained contact, whose strain energy is the learned potential's, at the chemical potentials given, which are in the middle of any range that is left free, and against the pure element for any added atoms. That with no reservoir has each cell at the potentials that favour it least, of those that the two crystals allow. A relaxation has settled once its forces are under 0.12 eV/Å and the next step promises under 0.03 eV, or once they are under 0.35 eV/Å and two steps have gained under 0.03 eV.", "check_against_measurements": {"summary": "This method failed its comparison with measurements on such contacts. Against published electron barriers of 13 contacts on GaN and AlN, it was 1.16 eV off (root mean square), though studies of n-type and p-type layers differ by more than that among themselves. Within one study, the difference between two contacts was 1.00 eV off, which is worse than the 0.42 eV of predicting none. AlGaN₂, BN, most compounds and interface energies are unchecked. That comparison came before the search was made to favour stoichiometric faces, and a rerun of most of its cases was still worse than predicting none. The calculated gaps of GaN and AlN are 3.15 and 5.61 eV, against a measured 3.43 (Liu et al., MRS Proceedings) and 6.02 (Physical Review B 82, 075208, 2010). So these values are this method's, and aren't known to be a real contact's.", "properties": {}}, "known_limit": "Where our DFT code holds a lanthanide's 4f shell in the core, it uses pslibrary's PAW files with an added f projector. That projector was set by agreement with VASP, so a repeat in VASP isn't wholly independent.", "notes": ["with one cell, the barrier is that of the arrangement found, and another search could give a different one", "on this polar face the barrier is rough, as the potential's slope in the semiconductor's middle is followed in a straight line to the face", "the 4f electrons of Er are held in the core, as for a trivalent atom", "every interface is clean and at 0 K; the search lets the outer 3 to 4 Å of each crystal mix, which for a reactive metal can take up most or all of the contact, as that may be only 11 Å thick", "the search is short and can miss the lowest arrangement, and the barriers have no image lowering or band bending", "the k-mesh is shifted to leave out the zone's centre, so states at a band's very edge aren't sampled; a negative barrier means that the Fermi level lies in the band, and its size is rough", "VASP supplied the band edges' small steps from the k-mesh to the true extrema, and the spin–orbit shift", "the learned potential was given Y in place of Er", "in choosing the cells, any more or less N than a stoichiometric face has was priced at whichever end of the semiconductor's range of chemical potentials favours it least", "the search could add or remove outer atoms, so the element that meets the contact needn't be the one that usually ends this face"], "electron_barrier_eV": 1.36, "hole_barrier_eV": 1.8, "hse06_band_gap_eV": 3.15, "interface_energy_J_per_m2": 0.98, "interface_energy_with_no_reservoir_J_per_m2": 1.44, "values_are": "means over the cells", "cells_without_a_result": 0, "barrier_standard_error_eV": 0.27, "barrier_standard_error_is": "from the 0.27 eV by which such a contact's cells usually scatter", "chemical_potentials_against_the_elements_eV": {"Ga": -0.65, "N": -0.65, "Er": -2.31, "Pt": -0.77}, "cells": [{"contact_face": "(111)", "contact_strains_percent": [-4.0, -4.0], "area_angstrom2": 26.4, "formula": "Er6Ga27N27Pt16", "electron_barrier_eV": 1.36, "hole_barrier_eV": 1.8, "interface_energy_J_per_m2": 0.98, "rough_electron_barrier_at_the_opposite_face_eV": 1.49, "k_mesh": [6, 6, 1], "largest_force_eV_per_angstrom": 0.086, "relaxation_settled": true, "thickest_mixed_layer_angstrom": 0.0, "contact_atoms": 22, "contact_atoms_over_3.6_angstrom_from_the_semiconductors": 16, "structure_from_the_learned_potential": {"lattice_angstrom": [[0.0, 5.523, 0.0], [-4.783, -2.761, 0.0], [1.436, -1.305, 37.963]], "species": ["Pt", "Pt", "Pt", "Er", "Pt", "Er", "N", "N", "N", "Ga", "Ga", "Ga", "N", "N", "N", "Ga", "Ga", "Ga", "N", "N", "N", "Ga", "Ga", "Ga", "N", "N", "N", "Ga", "Ga", "Ga", "N", "N", "N", "Ga", "Ga", "Ga", "N", "N", "N", "Ga", "Ga", "Ga", "N", "N", "N", "Ga", "Ga", "Ga", "N", "N", "N", "Ga", "Ga", "Ga", "N", "N", "N", "Ga", "Ga", "Ga", "Er", "Pt", "Pt", "Pt", "Pt", "Pt", "Pt", "Er", "Pt", "Pt", "Er", "Pt", "Pt", "Pt", "Er", "Pt"], "cartesian_positions_angstrom": [[-0.603, 2.669, -15.019], [-3.03, 1.264, -14.962], [-0.639, -0.066, -14.87], [-2.998, -1.505, -14.454], [-1.737, 1.967, -12.708], [-4.562, 1.232, -12.377], [-3.232, 0.058, -10.763], [-1.547, 2.768, -10.734], [-4.767, 2.717, -10.672], [-1.658, -0.861, -10.088], [-4.747, -0.972, -10.082], [-3.141, 1.866, -9.971], [-1.606, -0.923, -8.122], [0.002, 1.84, -8.11], [-3.171, 1.844, -8.05], [-0.009, 0.002, -7.472], [-3.191, -0.01, -7.455], [-1.575, 2.77, -7.452], [-3.188, -0.002, -5.505], [-0.004, -0.0, -5.515], [-1.588, 2.765, -5.503], [0.002, 1.838, -4.867], [-1.592, -0.919, -4.865], [-3.188, 1.843, -4.874], [0.0, 1.841, -2.917], [-1.594, -0.92, -2.917], [-3.188, 1.841, -2.917], [-3.188, 0.0, -2.277], [0.0, 0.0, -2.277], [-1.594, 2.761, -2.277], [-3.188, 0.0, -0.32], [0.0, 0.0, -0.32], [-1.594, 2.761, -0.32], [0.0, 1.841, 0.32], [-1.594, -0.92, 0.32], [-3.188, 1.841, 0.32], [0.0, 1.841, 2.277], [-1.594, -0.92, 2.277], [-3.188, 1.841, 2.277], [-3.188, 0.0, 2.917], [0.0, 0.0, 2.917], [-1.594, 2.761, 2.917], [-3.19, -0.001, 4.881], [-0.001, -0.001, 4.864], [-1.595, 2.761, 4.884], [0.0, 1.83, 5.506], [-1.587, -0.914, 5.506], [-3.199, 1.844, 5.506], [-1.579, -0.907, 7.465], [-3.213, 1.848, 7.466], [-4.782, -0.944, 7.465], [-0.003, -0.0, 8.167], [-1.597, 2.761, 8.043], [-3.191, -0.0, 8.065], [-1.598, 2.759, 9.956], [-3.192, -0.002, 9.996], [-0.004, 5.52, 10.249], [-1.672, 4.537, 10.715], [-3.099, 1.806, 10.713], [-0.02, 1.936, 10.714], [-0.005, 5.518, 13.237], [-2.43, 1.354, 13.104], [-2.399, -1.344, 13.106], [-4.753, -0.022, 13.106], [-1.6, 0.002, 15.689], [-3.996, 1.368, 15.685], [-3.984, -1.389, 15.688], [-1.601, 2.756, 15.581], [-0.808, 1.381, 18.108], [-3.187, 2.756, 18.111], [-3.196, -0.005, 18.207], [-0.81, 4.128, 18.122], [-2.38, 4.112, 20.65], [-4.802, -0.007, 20.647], [-4.785, 2.748, 20.52], [-2.386, 1.388, 20.663]]}, "structure_relaxed_in_r2scan": {"lattice_angstrom": [[0.0, 5.523, 0.0], [-4.783, -2.761, 0.0], [1.349, -1.172, 37.814]], "species": ["Pt", "Pt", "Pt", "Er", "Pt", "Er", "N", "N", "N", "Ga", "Ga", "Ga", "N", "N", "N", "Ga", "Ga", "Ga", "N", "N", "N", "Ga", "Ga", "Ga", "N", "N", "N", "Ga", "Ga", "Ga", "N", "N", "N", "Ga", "Ga", "Ga", "N", "N", "N", "Ga", "Ga", "Ga", "N", "N", "N", "Ga", "Ga", "Ga", "N", "N", "N", "Ga", "Ga", "Ga", "N", "N", "N", "Ga", "Ga", "Ga", "Er", "Pt", "Pt", "Pt", "Pt", "Pt", "Pt", "Er", "Pt", "Pt", "Er", "Pt", "Pt", "Pt", "Er", "Pt"], "cartesian_positions_angstrom": [[-0.5, 2.53, -14.948], [-2.893, 1.16, -14.908], [-0.52, -0.191, -14.903], [-2.895, -1.595, -14.609], [-1.827, 2.147, -12.65], [-4.513, 1.241, -12.392], [-3.256, 0.084, -10.759], [-1.575, 2.793, -10.69], [-4.788, 2.729, -10.705], [-1.676, -0.842, -10.101], [-4.766, -0.958, -10.091], [-3.179, 1.881, -9.96], [-1.62, -0.906, -8.125], [-0.01, 1.848, -8.114], [-3.194, 1.856, -8.046], [-0.028, 0.014, -7.464], [-3.204, -0.002, -7.454], [-1.588, 2.783, -7.46], [-3.196, 0.003, -5.504], [-0.011, 0.006, -5.51], [-1.596, 2.771, -5.508], [-0.006, 1.845, -4.867], [-1.6, -0.915, -4.866], [-3.194, 1.848, -4.875], [0.0, 1.841, -2.917], [-1.594, -0.92, -2.917], [-3.188, 1.841, -2.917], [-3.188, 0.0, -2.277], [0.0, 0.0, -2.277], [-1.594, 2.761, -2.277], [-3.188, 0.0, -0.32], [0.0, 0.0, -0.32], [-1.594, 2.761, -0.32], [0.0, 1.841, 0.32], [-1.594, -0.92, 0.32], [-3.188, 1.841, 0.32], [0.0, 1.841, 2.277], [-1.594, -0.92, 2.277], [-3.188, 1.841, 2.277], [-3.188, 0.0, 2.917], [0.0, 0.0, 2.917], [-1.594, 2.761, 2.917], [-3.191, -0.002, 4.88], [-0.003, -0.001, 4.864], [-1.597, 2.76, 4.882], [-0.002, 1.829, 5.511], [-1.588, -0.916, 5.511], [-3.201, 1.844, 5.511], [-1.581, -0.91, 7.469], [-3.214, 1.848, 7.469], [-4.786, -0.946, 7.47], [-0.005, -0.003, 8.175], [-1.6, 2.758, 8.063], [-3.194, -0.003, 8.074], [-1.602, 2.757, 9.98], [-3.196, -0.004, 10.003], [-0.008, 5.518, 10.241], [-1.679, 4.542, 10.736], [-3.109, 1.799, 10.738], [-0.019, 1.931, 10.734], [-0.011, 5.511, 13.248], [-2.435, 1.356, 13.138], [-2.392, -1.364, 13.138], [-4.763, -0.037, 13.136], [-1.604, -0.008, 15.66], [-4.002, 1.355, 15.662], [-3.984, -1.402, 15.668], [-1.601, 2.742, 15.563], [-0.796, 1.369, 18.077], [-3.181, 2.745, 18.067], [-3.184, -0.015, 18.118], [-0.799, 4.124, 18.079], [-2.357, 4.116, 20.543], [-4.77, -0.014, 20.538], [-4.756, 2.742, 20.457], [-2.357, 1.376, 20.536]]}}], "notes_on_the_results": {"notes": ["the search could add or remove atoms at the chemical potentials given, as if from a reservoir, and the interface energy includes what that gained; had the two crystals been their only source, with pure elements left over, the same cells would give 1.44 J/m², or less if those elements reacted in turn"]}, "run_times": ["structure search with the learned potential PET-MAD (76 atoms): 333 s on 16 vCPUs (Intel Xeon).", "r²SCAN relaxation in our DFT code (76 atoms): 104 s on 16 vCPUs (AMD EPYC).", "r²SCAN single point in our DFT code (76 atoms): 216 s on 16 vCPUs (AMD EPYC)."]}